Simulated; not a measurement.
{"material": "amorphous SiO₂/largely crystalline HfO₂ with an oxide layer of 75% Ti and 25% Pm", "family": "dipole layers between amorphous silica and largely crystalline hafnia", "design": {"dopant": "Ti", "codopant": "Pm", "share": 25}, "added_cations_1e14_per_cm2": {"Pm": 1.81, "Ti": 5.44}, "method": "Learned potentials made this structure. NEP89 quenched the two films, and PET-MAD relaxed them, and then, with every mass set to 25 u, melted the middle of the stack at 5000 K, held it at 3200 K for 4.5 ps, cooled it to 1400 K in 9 ps and then to 100 K, and relaxed it. r²SCAN in our DFT code at 500 eV (PAW, Γ point, dipole correction) then relaxed it for up to 12 steps, towards 0.12 eV/Å. Atoms tagged 0 stayed where the potentials put them, and those tagged 2 moved as one body. The undoped stacks' and crystalline oxides' values were calculated beforehand in our DFT code, with the same PAW files. A threshold shift is the vacuum step of a blank, which is the same stack with a layer of HfO₂, less this stack's. The learned potential is poor for open 4f shells, so it melted La in place of Pm, and only the DFT relaxation tells the two apart. There Pm is trivalent, with its 4f electrons held in the core, so their levels are left out of the gap.", "check_against_measurements": "This method missed its check: for six elements, differences between mean shifts were 0.32 V off, where 0.25 was allowed and predicting no change gives 0.44. That supports a large change's direction, and not its size. The other quantities are unchecked. No measured shift was compared for Pm. Measured with Ti alone, in other stacks: about +0.25 V for 1 nm of its oxide (Maeng et al., Applied Physics Letters 96, 082905, 2010).", "limits": "There is no silicon channel, gate metal or fixed charge, and the layer was put at the interface by hand. The potentials have no explicit long-range electrostatics. PET-MAD's energies favour large dipoles more than r²SCAN's do, so it probably exaggerates differences between layers. The slab's free faces can set its gap. The melt's height is fixed by an assumed volume for each oxide, which the added thickness mostly repeats.", "note": "This is one small glass. Its step scatters from glass to glass by 0.6 to 1.2 V, depending on the layer, so only the mean of many is a prediction. A state's shares are as our DFT code divides it among the atoms, and another division would give other shares.", "caution": "Some of these results are doubtful; see the notes after them.", "zero_of_the_shifts": "The blank only adds HfO₂ to HfO₂, which should shift nothing, yet its vacuum step lies 0.26 ± 0.05 V from that of the stack with no layer, for an unknown cause. So the zero of these shifts is unsure by about that much, and those from the blank were mostly more negative than the measured ones. This layer's mean shift is negative from the blank and positive from the stack with no layer, so the calculation doesn't show which way it moves a threshold.", "threshold_shift_of_all_cells_V": {"mean": -0.133, "standard_error": 0.073, "cells": 127, "mean_from_the_stack_with_no_layer": 0.135}, "r2SCAN": {"vacuum_step_hafnia_less_silica_eV": -0.76, "slab_gap_eV": 2.805, "highest_filled_state_shares": {"O": 0.95, "Si": 0.0, "Hf": 0.04, "Ti": 0.0, "Pm": 0.0}, "lowest_empty_state_shares": {"O": 0.18, "Si": 0.01, "Hf": 0.0, "Ti": 0.8, "Pm": 0.0}, "threshold_shift_V": -0.824, "largest_force_left_eV_per_angstrom": 0.11, "dopants": {"Pm": {"effective_coordination_number": 5.06, "oxygen_bond_angstrom": 2.381, "share_of_its_oxygens_on_Si": 0.27, "share_of_its_oxygens_on_Hf": 0.64}, "Ti": {"effective_coordination_number": 4.35, "oxygen_bond_angstrom": 1.871, "share_of_its_oxygens_on_Si": 0.42, "share_of_its_oxygens_on_Hf": 0.46}}, "Si_O_Si_bridges": 42, "oxygens_on_one_Si": 12, "O_O_bonds": 0}, "structure_from_the_learned_potentials": {"cell_angstrom": [10.5, 10.5, 29.0], "elements": "O O Si O O O O Si O O O Si O O O Si O Si Si O O O O O O O Si O Si Si O O O Si O O Si O Si O Si O O O O Si O O Si O Si O O O O Si O O Si O O Si Si O O Si Si O Si Si O O O Hf O Hf O Hf Hf Hf Hf Hf O O O O O Hf O O O O O O O Hf O Hf O Hf O Hf O O Hf O Hf O Hf O O O Hf O O O O Hf O O O O O Hf O Hf Hf O O O Hf O Hf O O O O Hf O Hf O O O O O O O O Ti Ti O O Pm Ti O O O O Ti O Pm O O Ti O Ti O", "tags": "01110110011110011111010011011001010100000110011000001100011110110000110111122212122222121112121122212221112212111122212212121121121111112222212111111111111111111111111", "positions_angstrom": [[8.967, 6.445, 8.241], [0.477, 0.312, 12.74], [1.773, 3.67, 11.932], [2.979, 10.273, 12.368], [9.405, 0.626, 8.127], [0.249, 3.955, 12.479], [9.344, 4.932, 10.421], [9.169, 3.607, 6.372], [5.308, 5.463, 5.414], [9.124, 1.852, 18.12], [8.642, 9.504, 12.052], [7.493, 8.85, 12.997], [2.931, 7.719, 11.641], [7.286, 8.563, 8.005], [1.901, 3.538, 7.654], [1.974, 0.791, 13.137], [8.621, 1.364, 13.16], [2.052, 4.349, 9.028], [8.819, 0.03, 9.482], [2.693, 9.588, 9.765], [4.008, 9.13, 7.494], [3.623, 4.746, 9.218], [6.119, 5.39, 7.846], [0.86, 5.498, 8.915], [2.294, 2.326, 12.652], [0.372, 6.848, 19.581], [3.455, 10.267, 8.49], [7.184, 0.133, 9.631], [3.375, 9.23, 11.196], [6.698, 5.622, 6.294], [3.082, 10.198, 5.332], [9.513, 0.903, 10.652], [2.336, 0.606, 7.666], [9.482, 0.398, 12.19], [7.866, 4.524, 5.947], [0.717, 2.532, 16.471], [9.377, 0.523, 6.5], [7.292, 7.122, 5.939], [1.704, 3.716, 6.052], [3.676, 7.601, 5.198], [1.979, 0.696, 6.071], [5.134, 6.75, 9.841], [6.396, 7.876, 12.289], [3.804, 6.419, 7.378], [4.608, 0.813, 9.012], [2.026, 6.592, 12.425], [5.277, 4.552, 14.889], [8.884, 2.026, 6.048], [8.414, 7.812, 8.916], [9.402, 3.874, 7.957], [4.685, 5.792, 8.569], [0.396, 0.261, 5.923], [1.726, 3.433, 10.328], [2.609, 5.058, 12.223], [2.661, 4.949, 5.489], [9.754, 5.168, 8.862], [0.123, 4.007, 5.69], [8.693, 5.456, 12.963], [5.462, 3.061, 15.564], [6.19, 5.439, 11.848], [7.665, 7.204, 10.232], [7.172, 8.71, 6.371], [9.896, 5.259, 11.915], [5.917, 1.411, 11.462], [8.358, 9.813, 6.002], [4.127, 9.036, 5.877], [3.829, 6.07, 5.795], [2.122, 2.226, 5.495], [6.302, 6.833, 10.998], [5.683, 0.366, 10.214], [5.762, 9.239, 5.705], [9.379, 8.983, 9.429], [7.407, 8.527, 16.388], [7.323, 2.733, 18.438], [9.21, 4.275, 17.976], [3.862, 9.394, 22.267], [0.36, 5.513, 23.747], [2.109, 1.558, 23.37], [3.687, 8.278, 17.801], [7.357, 4.15, 22.277], [5.675, 5.718, 19.609], [2.11, 6.81, 23.375], [9.1, 5.56, 21.795], [7.362, 7.958, 23.802], [9.098, 0.31, 21.784], [0.36, 7.956, 23.797], [3.88, 10.182, 20.143], [0.359, 4.147, 22.272], [5.511, 9.057, 18.348], [2.135, 8.775, 18.941], [7.255, 4.33, 19.869], [5.612, 8.28, 21.986], [5.025, 4.757, 17.726], [2.108, 5.559, 21.791], [0.273, 4.375, 20.14], [0.245, 8.418, 18.16], [7.357, 2.705, 23.799], [7.359, 9.396, 22.267], [9.106, 3.034, 21.983], [9.118, 5.677, 19.52], [9.109, 8.28, 21.983], [0.358, 9.395, 22.268], [7.354, 0.263, 23.741], [4.59, 7.346, 16.134], [7.444, 8.289, 18.525], [9.061, 7.016, 17.863], [9.105, 1.559, 23.369], [5.608, 3.033, 21.985], [1.952, 0.169, 19.677], [5.611, 5.562, 21.793], [5.233, 2.292, 19.164], [7.356, 5.892, 15.299], [0.382, 2.998, 18.507], [6.643, 0.789, 17.747], [3.861, 0.26, 23.74], [2.111, 3.03, 21.98], [0.36, 2.703, 23.792], [9.126, 0.475, 19.68], [5.607, 0.31, 21.781], [3.86, 7.955, 23.797], [3.87, 4.442, 20.145], [2.11, 8.28, 21.983], [7.445, 6.876, 20.033], [5.611, 6.809, 23.38], [10.218, 5.696, 15.485], [3.769, 3.299, 18.327], [5.607, 1.556, 23.37], [9.05, 9.523, 18.265], [0.38, 1.591, 19.941], [0.351, 0.262, 23.74], [5.748, 0.355, 19.618], [7.474, 1.599, 20.1], [2.12, 5.817, 19.685], [7.358, 9.595, 20.154], [6.663, 10.107, 13.652], [0.222, 9.578, 20.158], [7.356, 5.513, 23.757], [9.108, 6.81, 23.379], [3.856, 2.702, 23.799], [3.86, 4.147, 22.274], [2.106, 0.308, 21.787], [3.897, 6.848, 19.334], [3.859, 5.512, 23.749], [6.906, 3.143, 16.385], [2.008, 6.973, 13.996], [3.482, 10.106, 16.845], [1.922, 7.088, 17.145], [5.579, 1.774, 14.529], [1.992, 0.934, 16.559], [5.661, 5.943, 16.329], [0.915, 10.389, 17.478], [2.4, 1.767, 18.394], [5.715, 10.236, 16.011], [8.611, 7.384, 15.73], [10.382, 8.243, 15.962], [4.178, 2.571, 16.438], [1.998, 4.428, 18.253], [2.115, 0.699, 14.728], [6.748, 1.51, 13.083], [0.471, 6.504, 11.885], [9.317, 3.604, 15.549], [4.97, 9.527, 10.865], [8.369, 8.015, 14.057], [6.936, 5.068, 13.472], [6.455, 6.561, 17.869], [1.05, 6.892, 15.559], [7.224, 3.345, 13.5]]}, "structure_after_r2SCAN": {"cell_angstrom": [10.5, 10.5, 29.0], "elements": "O O Si O O O O Si O O O Si O O O Si O Si Si O O O O O O O Si O Si Si O O O Si O O Si O Si O Si O O O O Si O O Si O Si O O O O Si O O Si O O Si Si O O Si Si O Si Si O O O Hf O Hf O Hf Hf Hf Hf Hf O O O O O Hf O O O O O O O Hf O Hf O Hf O Hf O O Hf O Hf O Hf O O O Hf O O O O Hf O O O O O Hf O Hf Hf O O O Hf O Hf O O O O Hf O Hf O O O O O O O O Ti Ti O O Pm Ti O O O O Ti O Pm O O Ti O Ti O", "tags": "01110110011110011111010011011001010100000110011000001100011110110000110111122212122222121112121122212221112212111122212212121121121111112222212111111111111111111111111", "positions_angstrom": [[8.967, 6.445, 8.241], [0.448, 0.164, 12.582], [1.716, 3.636, 11.901], [2.987, 10.232, 12.34], [9.405, 0.626, 8.127], [0.189, 3.916, 12.432], [9.301, 4.903, 10.391], [9.169, 3.607, 6.372], [5.308, 5.463, 5.414], [8.886, 1.808, 17.943], [8.512, 9.511, 11.955], [7.428, 8.805, 12.942], [2.893, 7.678, 11.603], [7.286, 8.563, 8.005], [1.901, 3.538, 7.654], [1.903, 0.722, 13.026], [8.623, 1.279, 13.207], [2.049, 4.35, 9.025], [8.784, 0.034, 9.467], [2.687, 9.568, 9.745], [4.008, 9.13, 7.494], [3.621, 4.746, 9.213], [6.119, 5.39, 7.846], [0.86, 5.498, 8.915], [2.214, 2.264, 12.58], [0.144, 6.775, 19.411], [3.455, 10.267, 8.49], [7.152, 0.114, 9.566], [3.368, 9.185, 11.166], [6.698, 5.622, 6.294], [3.082, 10.198, 5.332], [9.427, 0.937, 10.64], [2.336, 0.606, 7.666], [9.425, 0.356, 12.149], [7.866, 4.524, 5.947], [0.49, 2.463, 16.303], [9.377, 0.523, 6.5], [7.292, 7.122, 5.939], [1.704, 3.716, 6.052], [3.676, 7.601, 5.198], [1.979, 0.696, 6.071], [5.11, 6.782, 9.808], [6.327, 7.809, 12.266], [3.804, 6.419, 7.378], [4.608, 0.813, 9.012], [1.971, 6.558, 12.382], [5.135, 4.462, 14.688], [8.884, 2.026, 6.048], [8.414, 7.812, 8.916], [9.402, 3.874, 7.957], [4.685, 5.792, 8.569], [0.396, 0.261, 5.923], [1.702, 3.415, 10.297], [2.551, 5.02, 12.21], [2.661, 4.949, 5.489], [9.754, 5.168, 8.862], [0.123, 4.007, 5.69], [8.604, 5.404, 12.893], [5.31, 2.995, 15.413], [6.155, 5.366, 11.725], [7.65, 7.202, 10.219], [7.172, 8.71, 6.371], [9.84, 5.22, 11.887], [5.94, 1.369, 11.449], [8.358, 9.813, 6.002], [4.127, 9.036, 5.877], [3.829, 6.07, 5.795], [2.122, 2.226, 5.495], [6.28, 6.802, 10.956], [5.677, 0.34, 10.196], [5.762, 9.239, 5.705], [9.37, 8.991, 9.427], [7.209, 8.47, 16.181], [7.082, 2.664, 18.281], [9.029, 4.235, 17.765], [3.626, 9.32, 22.059], [0.124, 5.439, 23.539], [1.873, 1.484, 23.163], [3.478, 8.215, 17.629], [7.122, 4.076, 22.069], [5.454, 5.668, 19.419], [1.874, 6.736, 23.167], [8.864, 5.486, 21.588], [7.126, 7.884, 23.594], [8.862, 0.236, 21.576], [0.124, 7.882, 23.59], [3.653, 10.086, 19.923], [0.124, 4.073, 22.065], [5.313, 8.994, 18.116], [1.917, 8.692, 18.752], [7.04, 4.268, 19.673], [5.377, 8.206, 21.779], [4.795, 4.723, 17.539], [1.873, 5.485, 21.584], [0.043, 4.304, 19.942], [0.024, 8.352, 18.004], [7.121, 2.631, 23.592], [7.123, 9.322, 22.06], [8.87, 2.96, 21.776], [8.894, 5.608, 19.331], [8.873, 8.206, 21.776], [0.123, 9.321, 22.061], [7.118, 0.189, 23.534], [4.393, 7.298, 15.959], [7.232, 8.231, 18.328], [8.845, 6.956, 17.682], [8.87, 1.486, 23.162], [5.372, 2.96, 21.778], [1.729, 0.095, 19.477], [5.375, 5.488, 21.586], [4.993, 2.222, 18.982], [7.166, 5.877, 15.122], [0.169, 2.933, 18.333], [6.386, 0.748, 17.529], [3.625, 0.186, 23.532], [1.875, 2.957, 21.773], [0.124, 2.629, 23.585], [8.899, 0.415, 19.485], [5.371, 0.237, 21.574], [3.624, 7.881, 23.59], [3.638, 4.381, 19.94], [1.874, 8.206, 21.775], [7.218, 6.82, 19.842], [5.375, 6.735, 23.172], [10.032, 5.619, 15.346], [3.555, 3.249, 18.132], [5.372, 1.482, 23.162], [8.832, 9.465, 18.068], [0.162, 1.514, 19.742], [0.116, 0.189, 23.532], [5.509, 0.284, 19.412], [7.23, 1.517, 19.912], [1.904, 5.761, 19.474], [7.124, 9.53, 19.943], [6.599, 10.03, 13.644], [-0.003, 9.506, 19.951], [7.121, 5.439, 23.55], [8.873, 6.737, 23.172], [3.621, 2.629, 23.592], [3.624, 4.073, 22.066], [1.871, 0.234, 21.58], [3.702, 6.803, 19.174], [3.624, 5.439, 23.541], [6.73, 3.152, 16.255], [1.919, 6.952, 13.946], [3.293, 10.046, 16.689], [1.744, 6.939, 17.046], [5.494, 1.655, 14.467], [1.798, 0.868, 16.419], [5.459, 5.89, 16.147], [0.715, 10.328, 17.337], [2.201, 1.704, 18.216], [5.515, 10.11, 15.859], [8.455, 7.317, 15.599], [10.239, 8.166, 15.842], [3.987, 2.557, 16.246], [1.78, 4.349, 18.07], [1.964, 0.632, 14.613], [6.746, 1.439, 13.078], [0.417, 6.462, 11.839], [9.112, 3.546, 15.499], [4.964, 9.495, 10.833], [8.374, 7.957, 13.918], [6.85, 4.992, 13.372], [6.269, 6.483, 17.672], [0.882, 6.792, 15.452], [7.199, 3.262, 13.48]]}, "notes_on_the_results": {"known_limit": "Where our DFT code holds a lanthanide's 4f shell in the core, it uses pslibrary's PAW files with an added f projector. That projector was set by agreement with VASP, so a repeat in VASP isn't wholly independent. "}, "run_times": ["melt and quench of 2 cells with the learned potential PET-MAD, 64 runs (167 atoms): 2,032 to 8,424 s each on 4 vCPUs (AMD EPYC, Intel Xeon).", "r²SCAN relaxation in our DFT code, 128 runs (167 atoms): 123 to 1,285 s each on 16 vCPUs (AMD EPYC, Intel Xeon).", "HSE06 single point in our DFT code, 4 runs (167 atoms): 502 to 1,219 s each on 16 vCPUs (AMD EPYC, Intel Xeon)."]}